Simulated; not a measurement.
{"formula": "In8GaBi2", "space_group": "Immm", "property": "optical response and colour of a metal", "method": {"name": "r²SCAN", "program": "dft", "known_error": "In our tests on 21 metals, its reflectance near 633 nm missed the measured one by 4 percentage points in the median, but by 19 to 28 in copper, TiN and AuAl₂, and in an earlier test by 38 in VN."}, "notes": ["The spectrum is that of independent particles, without local fields or spin–orbit coupling. The free electrons' damping isn't calculated, but taken as 0.1 eV. The transitions between bands are smeared by 0.1 eV, and their lifetimes, which would smooth peaks and dips, are left out.", "A reflectance is a flat surface's at normal incidence, and the colour is that of its mirror reflection in daylight. They and ε are means over polarisations. The film is free-standing and has that mean ε, and the sunlight is AM1.5G. The sphere is far smaller than the wavelength, and a value for a range is a mean over photon energy.", "The lowest plasmon is taken as the first energy at which ε₁ rises through zero with an ε₂ under 2, or under 5 if that zero is sharp. The strongest peak of energy loss can lie far higher. Over 8 eV ε₁ often grazes zero, so the plasmon can be many eV wide, and another zero could have counted. Its energy hasn't been tested against measurement."], "structure": {"cell": {"a": 4.404, "b": 8.238, "c": 16.773}, "sites": [["In", "4g", 0, 0.3151, 0], ["In", "4i", 0, 0, 0.1193], ["In", "8l", 0, 0.2007, 0.3644], ["Ga", "2b", 0, 0.5, 0.5], ["Bi", "4j", 0.5, 0, 0.2584]], "relaxed_in": "r²SCAN", "starting_structure": "a calculated one from the Alexandria database"}, "values": {"unscreened_plasma_energy_of_free_electrons_eV": 5.57, "least_unscreened_plasma_energy_over_polarisations_eV": 5.33, "polarisation_of_plasmon_and_onset": "none, as they are those of the mean ε", "lowest_plasmon_eV": 11.55, "interband_onset_eV": null, "reflectance_percent": {"450 nm": 81, "550 nm": 82, "633 nm": 84, "650 nm": 84}, "permittivity_at_633_nm": {"ε1": -34, "ε2": 23}, "interband_ε2": {"0.5 eV": 185, "0.75 eV": 111, "1 eV": 83, "1.25 eV": 70, "1.5 eV": 50, "2 eV": 22, "3 eV": 8.5, "5 eV": 2.2}, "plasmonic_quality_−ε1/ε2_at_633_nm": 1.5, "colour_CIELAB": {"L*": 93, "a*": 0, "b*": 1, "C*": 1}, "sunlight_absorbed_by_an_opaque_piece_percent": 18, "daylight_through_a_10_nm_film_percent": 14, "width_of_hyperbolic_range_eV": 0.0, "absorption_of_a_small_sphere_in_water_um2_per_um3": {"400 to 700 nm": 6.6, "700 to 1350 nm": 1.6}, "mean_interband_ε2_from_800_to_2500_nm": 92}, "ground_state": {"method": "r²SCAN", "program": "dft", "energy_above_hull_meV_per_atom": 74, "magnetic_order": "none"}, "notes_on_the_results": {"notes": ["The free electrons' plasma energy is 5.57 eV (5.8 along a, 5.3 along b and 5.6 along c). With the transitions between bands, the lowest plasmon lies at 11.55 eV, where the mean ε₁ rises through zero and ε₂, with the free electrons' part, is 0.27.", "The mean ε₂ of the transitions between bands is already over 1 at 0.3 eV, the lowest energy that is looked at, so no onset is given. A clear window, in which it stays under 1 just above the plasmon, is looked for only where the plasmon lies under 5 eV.", "At 633 nm, depending on the polarisation, it reflects 85% along a, 80% along b and 86% along c, a contrast of 7 points by the unrounded values.", "The absorption of a small sphere of it in water has no strong, clear peak between 0.5 and 5 eV, but rises to 106 μm² per μm³ by 5 eV. The sphere's plasmon needs ε₁ near −3.5 and a small ε₂."]}, "run_times": {"this_property": ["r²SCAN single point with independent-particle optics (11 atoms, 192 k-points, 96-point k-mesh for the optics, 159 bands, k·p interpolation between the k-points): 2.4 min on 4 vCPUs (AMD EPYC)."]}}